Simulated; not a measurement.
{"formula": "ScPSe2S2", "space_group": "P-1", "property": "lattice thermal conductivity", "of": {"temperature_K": 600}, "method": {"name": "the phonons' Boltzmann equation with three-phonon, four-phonon and isotope scattering, and wave-like tunnelling between branches, on forces from r²SCAN+rVV10", "program": "The DFT code, phono3py 4.13 and FourPhonon 1.3, with our own scripts for the force constants", "known_error": "In our test of r²SCAN+rVV10 near 300 K on 14 crystals of layers or chains, and none of molecules, it was typically a factor of 1.4 from the measured value, and mostly too high."}, "notes": ["Se and S are ordered here on sites with like surroundings, over which a real sample may mix them at random. The conductivity is the ordered model's. Scattering by disorder is left out, so the disordered alloy's may be several times lower, above all where it mixes unlike masses.", "The conductivity is a mean over directions, for the perfect lattice as it is at 0 K, whether or not that survives to this temperature.", "The force constants were fitted to the forces in 142 randomly displaced supercells, with Born charges found by perturbation theory with r²SCAN.", "Across weak bonds the value is the least sure: in three layered crystals, other random supercells moved it by 11 to 24%, and the ratio of the best direction to the worst by up to 37%.", "The strongest bonds set the cubic forces' share, which says little of a loosely held atom.", "The carriers' medians are weighted by the heat that each mode carries, and that of the free path needn't be the product of the other two. These medians follow whichever modes still carry the heat, so more scattering can raise them.", "The carriers' speed along a direction is only its part that way, and the figures that name no direction are of the mean.", "Branches are counted from the lowest at each wavevector.", "The phonons' mesh has 729 wavevectors, and a listed mode's share of the heat is that of all its equivalent wavevectors together. The modes nearest Γ also stand for the longer waves that the mesh misses, so their shares, and those of the lowest frequencies, depend on the mesh.", "Tunnelling between branches is in the conductivity, and is left out of the shares of the heat and of the medians.", "An element's sites are numbered in the order in which the structure lists them.", "Wavevectors q are in the reciprocal axes of the conventional cell.", "The remaining notes are on the crystal's structure and ground state.", "The gap in r²SCAN+rVV10 is typically 20 to 30% too narrow, by our tests."], "caution": "Some of these results are doubtful; see the notes after them.", "values": {"conductivity_W_per_m_K": 1.2, "conductivity_by_axis_W_per_m_K": {"a": 1.7, "b": 1.3, "c": 0.46}, "principal_conductivities_W_per_m_K": [0.45, 1.2, 1.8], "isotopically_pure_conductivity_W_per_m_K": 1.2, "conductivity_in_100_nm_grains_W_per_m_K": 0.98, "conductivity_by_axis_within_one_100_nm_grain_W_per_m_K": {"a": 1.5, "b": 1.1, "c": 0.37}, "frequency_below_which_heat_is_carried_in_100_nm_grains_cm-1": {"50%": 40, "90%": 116}, "percent_of_heat_by_the_lowest_three_branches_in_100_nm_grains": 74, "lattice_thermal_diffusivity_mm2_per_s": 0.69, "isochoric_heat_capacity_MJ_per_m3_K": 1.69, "heat_carriers": {"median_free_path_nm": 14, "median_speed_km_per_s": 2.0, "median_lifetime_ps": 5.9, "percent_of_heat_capacity_that_carries_half_the_heat": 0.93}, "heat_carriers_along_the_best_direction": {"median_speed_km_per_s": 1.9, "median_lifetime_ps": 5.7, "percent_of_heat_capacity_that_carries_half_the_heat": 0.63}, "heat_carriers_along_the_worst_direction": {"median_speed_km_per_s": 1.2, "median_lifetime_ps": 11, "percent_of_heat_capacity_that_carries_half_the_heat": 0.22}, "frequency_below_which_heat_is_carried_cm-1": {"50%": 36, "90%": 104}, "percent_of_heat_by_frequency_cm-1": {"0 to 20": 15, "20 to 40": 41, "40 to 60": 21, "60 to 80": 8, "80 to 100": 5, "100 to 120": 3, "120 to 140": 2, "140 to 160": 2, "over 160": 5}, "percent_of_heat_by_branch": {"1": 21, "2": 29, "3": 28, "4": 5, "5": 3, "6": 2, "7 to 36": 13}, "modes_that_carry_the_most_heat": [{"branch": 3, "at": "q = (1/9, 0, 0)", "equivalent_wavevectors": 2, "frequency_cm-1": 31, "speed_km_per_s": 5.0, "lifetime_ps": 12, "percent_of_heat": 2.4}, {"branch": 3, "at": "q = (1/9, 0, 1/9)", "equivalent_wavevectors": 2, "frequency_cm-1": 31, "speed_km_per_s": 4.6, "lifetime_ps": 14, "percent_of_heat": 1.9}, {"branch": 3, "at": "q = (0, 1/9, 0)", "equivalent_wavevectors": 2, "frequency_cm-1": 25, "speed_km_per_s": 4.1, "lifetime_ps": 14, "percent_of_heat": 1.8}, {"branch": 2, "at": "q = (0, 1/9, 0)", "equivalent_wavevectors": 2, "frequency_cm-1": 13, "speed_km_per_s": 3.2, "lifetime_ps": 23, "percent_of_heat": 1.7}, {"branch": 3, "at": "q = (0, 0, 1/9)", "equivalent_wavevectors": 2, "frequency_cm-1": 15, "speed_km_per_s": 2.8, "lifetime_ps": 26, "percent_of_heat": 1.5}, {"branch": 3, "at": "q = (1/9, 0, −1/9)", "equivalent_wavevectors": 2, "frequency_cm-1": 35, "speed_km_per_s": 4.7, "lifetime_ps": 8.8, "percent_of_heat": 1.3}, {"branch": 3, "at": "q = (0, 1/9, 1/9)", "equivalent_wavevectors": 2, "frequency_cm-1": 26, "speed_km_per_s": 3.6, "lifetime_ps": 14, "percent_of_heat": 1.2}, {"branch": 2, "at": "q = (1/9, 1/9, 0)", "equivalent_wavevectors": 2, "frequency_cm-1": 24, "speed_km_per_s": 3.1, "lifetime_ps": 16, "percent_of_heat": 1.2}], "heat_capacity_weighted_anharmonic_linewidth_percent_of_frequency": 4.4, "cubic_forces_at_classical_thermal_displacements_percent_of_harmonic": 24, "four_phonon_percent_of_heat_carrying_phonons_scattering": 12, "tunnelling_percent_of_conductivity": 15}, "structure": {"cell": {"a": 6.354, "b": 6.606, "c": 6.871, "alpha": 86.88, "beta": 89.64, "gamma": 80.6}, "sites": [["Sc", "2i", 0.2081, 0.19, 0.062], ["P", "2i", 0.3057, 0.769, 0.8077], ["Se", "2i", 0.1092, 0.5264, 0.7731], ["Se", "2i", 0.4174, 0.2622, 0.3793], ["S", "2i", 0.0745, 0.0243, 0.7521], ["S", "2i", 0.406, 0.7862, 0.09]], "relaxed_in": "r²SCAN+rVV10", "starting_structure": "a calculated one from the Open Quantum Materials Database"}, "ground_state": {"method": "r²SCAN+rVV10", "program": "dft", "energy_above_hull_meV_per_atom": 5, "magnetic_order": "none"}, "notes_on_the_results": {"notes": ["The direction of the lowest principal value lies 4° from the normal to a and b.", "The conductivity would be 13% higher without four-phonon scattering, and 1% lower in the relaxation-time approximation.", "Our own correction for the longest sound waves, which phono3py's mesh samples poorly, gives 10% of the conductivity.", "The grains' walls are taken to scatter every phonon. The conductivity in grains includes 0.18 W/(m K) of tunnelling, which was calculated again with the walls' scattering added to the modes' widths. The values by axis within one grain include tunnelling.", "Tunnelling isn't calculated again for the mean values without four-phonon scattering and with one isotope of each element, but is held at 0.18 W/(m K).", "By the fitted force constants, the lowest optical mode at Γ is 69 cm⁻¹, moving the atoms mostly along b, with 80% of its kinetic energy on Se (65% on Se2 and 15% on Se1) and 12% on S; and the lowest mode of the waves that double the cell, at q = (0, 0, 1/2), is 24 cm⁻¹, moving the atoms mostly along b, with 44% of its kinetic energy on Se (33% on Se1 and 11% on Se2), 26% on S (13% on S1 and 13% on S2), 19% on Sc and 11% on P. Under 40 cm⁻¹ the fit can be off by tens of cm⁻¹, and can hide a weak instability. A mode can be low because its atoms are heavy, so these shares needn't show which atom is held most loosely.", "At 600 K its phonons are strongly damped. Heat then also shifts their frequencies, which is left out, and can change the value by a third or more.", "A separate calculation of its harmonic spectrum, by frozen waves, found no imaginary mode at its own wavevectors."]}, "run_times": {"this_property": ["Drawing of randomly displaced supercells: 1 s on 4 vCPUs (AMD EPYC).", "r²SCAN+rVV10 single point, 146 runs: from 8 s (36 atoms, 2×2×2 k-mesh) to 46 s (60 atoms, 12 k-points) on 16 vCPUs (Intel Xeon), summing to 44 min.", "r²SCAN DFPT permittivity and Born charges with their ground state (12 atoms, 60 k-points, further k-points of its own for the field's response): 41 s on 16 vCPUs (Intel Xeon).", "phono3py and FourPhonon, phonon Boltzmann transport with three-phonon scattering and randomly sampled four-phonon processes, after a fit of force constants to given forces (12 atoms, 729 three-phonon q-points): 7.4 min on 16 vCPUs (AMD EPYC).", "Together these used 14 vCPU-hours."]}}